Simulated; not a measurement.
{"fragment": "Zr", "formula": "Zr", "face": "D0₂₃-ZrAl₃(110)", "about": "Part of a network of reactions for the thermal atomic layer deposition of ZrAl3 on itself. The slab was cut from the crystal at rev-vdW-DF2's lattice (a = 4.007, c = 17.296 Å), and is 8.6 Å thick, with its lowest 57% of atoms held and Al outermost. In rev-vdW-DF2 it had the lowest surface energy of 26 endings of 5 low-index faces that aren't polar, each in its smallest cell, at chemical potentials midway between those of the film's equilibria with its two neighbouring solids. In rev-vdW-DF2's tests of this slab with Cl, CO and an adatom, a finer k-mesh than the energies' moved an energy of adsorption by up to 0.03 eV (1.9%), a wider cell (where the site was the same) by 0.01 eV (0.7%), and more held layers by 0.05 eV (3.6%), where the percentages are of those energies' mean size. The film is taken to be this form of the crystal, though it may grow in another, or be amorphous.", "method": "Plane-wave PAW DFT. rev-vdW-DF2 made the structures and vibrations, from starts that learned potentials proposed, and r²SCAN+rVV10, optB88-vdW and RPBE are single points on those structures. optB88-vdW is close kin to rev-vdW-DF2, so their agreement shows little, and RPBE has no dispersion, so it binds large fragments too weakly. A star marks what is adsorbed. Each fragment is alone in its cell on a clean face, where a film that grows is crowded and rough. Energies are electronic, with no zero-point energy unless they say so. The slab is Al66Zr18, with its lowest 48 atoms held, in a cell of 1.47 nm² by 22.5 Å, with a dipole correction. Its k-mesh is 2×2 shifted for structures and 3×3 shifted for energies, which are extrapolated from a Gaussian smearing of 0.2 eV. Each energy had a search for lower electronic states. rev-vdW-DF2's also tested for a magnet, and the other methods have spin only where it found one. Free molecules and solids were relaxed in rev-vdW-DF2 too, in cells and meshes of their own, and each method has one cutoff for them and the slab. Atoms count as bonded within 1.22 times the sum of their covalent radii plus 0.1 Å, and hollows of different stacking aren't told apart. Wavenumbers are with the slab held still, so by the reduced mass the stretch of a bond to one of its atoms is too low, by up to about half where that atom is much the lighter.", "search": "The learned potential PET-MAD relaxed 32 starts, which were made by docking it at random sites. Another learned potential relaxed 48 more starts. DFT relaxed 2 of the proposed structures.", "known_errors": ["Against 9 binding energies of H, O and small molecules on Ru, Rh and Ir, derived from measurements, the mean absolute error was 0.33 eV (29% of the mean size) in rev-vdW-DF2, 0.49 (43%) in r²SCAN+rVV10, 0.33 (29%) in optB88-vdW and 0.29 (25%) in RPBE. In rev-vdW-DF2, all of them were too strong. RPBE's error is mostly that of NH₃ and two alkanes, which it binds too weakly or not at all. In rev-vdW-DF2, 7 differences between them of over 0.2 eV (0.61 on average) were 25% off, and 100% had the right sign. So rev-vdW-DF2 missed our pass mark (0.2 eV and 25%, with differences under 50% off and 85% right in sign). Trends between faces are barely tested. No measured case had a halogen, a precursor or a large ligand, or was on Mo or a compound.", "A random 75 early fragments were searched again, about three times as hard and from another seed. In rev-vdW-DF2 that found a state over 0.1 eV lower (3% of a mean formation energy) in 6 of them, by at most 0.8 eV. The larger ones among them had had about 50 to 65 starts on PET-MAD, where later ones have 112."], "formation_energy_eV": {"reaction": "Zr(solid) → Zr*", "rev-vdW-DF2": 0.55, "r²SCAN+rVV10": 0.43, "optB88-vdW": 0.56, "RPBE": 0.34, "range": "0.22 eV, 47% of their mean size (0.13 eV without RPBE)", "signs": "agree"}, "in_rev-vdW-DF2": {"bonded": "Zr to 5 Al and 2 Zr", "bonds_to_the_slab_Å": {"Zr1–Al(s)": [2.67, 2.8, 2.8, 2.85, 2.85], "Zr1–Zr(s)": [3.84, 3.84]}, "bader_charge_e": 0.57, "work_function_eV": {"clean": 4.21, "with_it": 3.79}, "d_band_centre_of_the_bonded_atoms_when_clean_eV": 1.24, "largest_move_of_a_slab_atom_Å": 0.42, "wavenumbers_cm-1": "114 148 178", "poses_and_their_eV_above_it_on_the_structures_mesh": [["Zr to 5 Al and 2 Zr", 0.0], ["Zr to 4 Al and 1 Zr", 0.54]], "structure_Å": "Zr1 0.00 0.00 1.14; Zr(s) -2.08 -1.91 -1.46; Zr(s) 1.88 2.12 -1.46; Al(s) -0.03 0.03 -1.54; Al(s) -2.56 0.53 0.11; Al(s) -0.57 2.55 0.11; Al(s) 0.49 -2.48 -0.19; Al(s) 2.49 -0.45 -0.19"}, "run_times": ["a search for a fragment's poses with the learned potential PET-MAD (85 atoms): 68 s on 16 vCPUs (Intel Xeon).", "relaxations with a learned potential, and not DFT (85 atoms): 4 s on one shared H100.", "rev-vdW-DF2 relaxation of a slab, 3 runs (84 to 85 atoms): 34 to 282 s each on 16 vCPUs (AMD EPYC, Intel Xeon).", "rev-vdW-DF2 single point on a slab, with a search for lower electronic states, 3 runs (84 to 85 atoms): 20 to 526 s each on 16 vCPUs (AMD EPYC, Intel Xeon).", "r²SCAN+rVV10 single point on a slab, with a search for lower electronic states, 2 runs (84 to 85 atoms): 74 to 198 s each on 16 vCPUs (AMD EPYC, Intel Xeon).", "optB88-vdW single point on a slab, with a search for lower electronic states, 2 runs (84 to 85 atoms): 30 to 95 s each on 16 vCPUs (AMD EPYC, Intel Xeon).", "RPBE single point on a slab, with a search for lower electronic states, 2 runs (84 to 85 atoms): 25 to 56 s each on 16 vCPUs (AMD EPYC, Intel Xeon).", "rev-vdW-DF2 force constants of an adsorbate by finite differences in the DFT code (85 atoms): 222 s on 16 vCPUs (Intel Xeon)."]}